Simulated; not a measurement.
{"formula": "CdZn4Se4S", "space_group": "Imm2", "property": "lattice thermal conductivity", "of": {"temperature_K": 600}, "method": {"name": "the phonons' Boltzmann equation with three-phonon, four-phonon and isotope scattering, and wave-like tunnelling between branches, on forces from r²SCAN", "program": "The DFT code, phono3py 4.13 and FourPhonon 1.3, with our own scripts for the force constants", "known_error": "In our tests near 300 K, some in PBEsol, crystals that were too anharmonic for this method or had imaginary modes came out at 0.3 to 4 times the measured value."}, "notes": ["Cd and Zn are ordered here on sites with like surroundings, over which a real sample may mix them at random. The conductivity is the ordered model's. Scattering by disorder is left out, so the disordered alloy's may be several times lower, above all where it mixes unlike masses.", "An element's sites are numbered in the order in which the structure lists them.", "Wavevectors q are in the reciprocal axes of the conventional cell. After ≡ comes the shortest equivalent one.", "The remaining notes are on the crystal's structure and ground state.", "The gap in r²SCAN is typically 20 to 30% too narrow, by our tests."], "caution": "Some of these results are doubtful; see the notes after them.", "values": {"conductivity_W_per_m_K": null}, "structure": {"cell": {"a": 4.03, "b": 20.11, "c": 5.722}, "sites": [["Cd", "2a", 0, 0, 0], ["Zn", "4d", 0, 0.203, 0.0213], ["Zn", "4d", 0, 0.4007, 0.0198], ["Se", "4d", 0, 0.105, 0.2758], ["Se", "4d", 0, 0.3016, 0.2743], ["S", "2b", 0, 0.5, 0.2309]], "relaxed_in": "r²SCAN", "starting_structure": "a calculated one from the Materials Project"}, "ground_state": {"method": "r²SCAN", "program": "dft", "energy_above_hull_meV_per_atom": 13, "magnetic_order": "none"}, "notes_on_the_results": {"notes": ["The conductivity isn't settled, since in displacements as large as thermal motion's at 600 K the cubic forces are 31.0% of the harmonic ones, and we trust force constants of the lattice at rest only up to 30%. Its phonons' widths are on average 3.1% of their frequencies. The fitted force constants give no imaginary phonon.", "The solution itself came to 4.20 W/(m K), as a mean over directions. That and the figures below may be far off, and count as no values. In our tests, crystals that were too anharmonic mostly came out at 0.4 to 0.9 times their measured conductivities, but CuI at 4 times. The force constants were fitted to the forces in 142 randomly displaced supercells, with Born charges found by perturbation theory with r²SCAN.", "By direction, the solution came to 4.79 W/(m K) along a, 3.71 along b and 4.09 along c.", "The heat capacity is 1.76 MJ/(m³ K). In displacements as large as classical thermal motion's, the cubic forces are 31% of the harmonic ones. The strongest bonds set that figure, which says little of a loosely held atom. Over all the modes, most of which carry little heat, the phonons' widths are on average 3.1% of their frequencies, and would be 1.7% without four-phonon scattering. Four-phonon collisions make 27% of the scattering of those that carry the heat.", "Half of the heat is carried by phonons below 36 cm⁻¹, and nine tenths below 91, in a spectrum that reaches 326 and whose widest gap runs from 238 to 257. Half is carried by free paths of over 91 nm, in modes that hold 0.56% of the heat capacity. Half is carried by phonons that are faster than 2.3 km/s, and half by those that live longer than 33 ps. These medians follow whichever modes still carry the heat, so more scattering can raise them.", "By frequency, in steps of 20 cm⁻¹ from zero, the shares of the heat are 17, 42, 19, 8, 5 and 4%, with 5% above 120. By branch, counted from the lowest at each wavevector, the first 6 carry 27, 23, 24, 4, 2 and 2%, and the other 24 together 18%.", "These are the 8 modes with the largest shares of the heat on this mesh of 990 wavevectors, each with its number of equivalent wavevectors, its frequency, speed and lifetime, and their joint share: branch 3 at q = (0, 1/3, 0), ×2, 24 cm⁻¹, 4.3 km/s, 110 ps, 3.7%; branch 3 at q = (1/15, 0, 0), ×2, 25 cm⁻¹, 4.4 km/s, 100 ps, 3.4%; branch 3 at q = (1/15, 1/3, 0), ×4, 32 cm⁻¹, 4.0 km/s, 69 ps, 3.2%; branch 3 at q = (1/15, 1/3, 1/11), ×8, 41 cm⁻¹, 4.0 km/s, 34 ps, 2.8%; branch 3 at q = (0, 0, 1/11), ×2, 22 cm⁻¹, 4.1 km/s, 97 ps, 2.6%; branch 3 at q = (0, 1/3, 1/11), ×4, 36 cm⁻¹, 4.6 km/s, 37 ps, 2.2%; branch 2 at q = (1/15, 1/3, 0), ×4, 20 cm⁻¹, 2.4 km/s, 120 ps, 2.0%; branch 3 at q = (1/15, 0, 1/11), ×4, 36 cm⁻¹, 4.5 km/s, 32 ps, 1.9%. The modes nearest Γ also stand for the longer waves that the mesh misses, so their shares, and those of the lowest frequencies, depend on the mesh. The four-phonon rates are sampled at random, so the lifetime and share of a mode that is scattered mostly that way can be far off.", "It would be 40% higher without four-phonon scattering, 1% higher with one isotope of each element, and 1% lower by relaxation times, which treat every collision as resisting the flow. Tunnelling between modes gives 5% of it, or 0.22 W/(m K), which is left out of the shares of the heat above. Our own correction for the longest sound waves, which phono3py's mesh samples poorly, gives 13% of the conductivity. In grains of 100 nm, whose walls scatter every phonon, it is 2.42 W/(m K), or 58% as much. Of the heat in those grains, tunnelling aside, half is carried below 47 cm⁻¹ and nine tenths below 111, and the lowest three branches carry 57%. With the bulk crystal's tunnelling, the conductivity within such a grain is 2.95 W/(m K) along a, 1.98 along b and 2.33 along c. Tunnelling isn't calculated again for the mean values without four-phonon scattering, with one isotope of each element and in grains, but is held at 0.22 W/(m K).", "By the fitted force constants, the lowest optical mode at Γ is 49 cm⁻¹, moving the atoms mostly along a, with 55% of its kinetic energy on Cd, 18% on Zn (18% on Zn1) and 18% on Se (18% on Se2); and the lowest mode of the waves that double the cell, at the zone-boundary point q = (0, 0, 1) ≡ (0, 1, 0), is 27 cm⁻¹, moving the atoms mostly along a, with 54% of its kinetic energy on Se (36% on Se2 and 17% on Se1) and 46% on Zn (32% on Zn1 and 14% on Zn2). Under 40 cm⁻¹ the fit can be off by tens of cm⁻¹, and can hide a weak instability.", "A separate calculation of its harmonic spectrum, by frozen waves, found no imaginary mode at its own wavevectors."]}, "run_times": {"this_property": ["Drawing of randomly displaced supercells: 1 s on 4 vCPUs (Intel Xeon).", "r²SCAN single point, 108 runs: from 9 s (40 atoms, 8 k-points) to 46 s (50 atoms, 24 k-points) on 16 vCPUs, summing to 32 min.", "r²SCAN single point, 38 runs: from 18 s (30 atoms, 8 k-points) to 46 s (30 atoms, 12 k-points) on 4 vCPUs (AMD EPYC), summing to 20 min.", "r²SCAN DFPT permittivity and Born charges with their ground state (10 atoms, 60 k-points, 405-point k-mesh for the density and further k-points of its own for the field's response): 77 s on 16 vCPUs (AMD EPYC).", "phono3py and FourPhonon, phonon Boltzmann transport with three-phonon scattering and randomly sampled four-phonon processes, after a fit of force constants to given forces (10 atoms, 990 three-phonon q-points): 3.5 min on 16 vCPUs (Intel Xeon).", "Together these used 11 vCPU-hours."]}}